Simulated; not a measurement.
{"subject": "Diffusion of one Mn adatom on Cu(110) under 1.5% of biaxial tension", "series": ["Adatoms on Cu(110) under 1.5% of biaxial tension, in which the adatom changes", "Mn adatoms on Cu(110), under strain, in which the biaxial strain changes"], "substrate": "The cell has Cu₈₄ and one adatom, in 10.22 × 10.84 Å at 90°, and is 23.1 Å high. It was cut from the fcc crystal (a = 3.561 Å in r²SCAN+rVV10), with close-packed rows along x, and its lowest 36 atoms are held. The clean slab was relaxed in each semilocal method, also from one random shake, which found nothing lower by over 0.02 eV. No other reconstruction was tried, whatever the real face does.", "method": {"r²SCAN+rVV10": "Plane-wave PAW in the DFT code, with a cutoff of 510 eV (the middle of a smooth one), 3 × 3 k-points centred on Γ, Gaussian smearing of 0.15 eV extrapolated to zero, and a dipole correction. Spin is collinear, with a free moment. Each site and saddle is converged to 0.03 eV/Å on DFT's own forces, and each saddle's DFT curvature along its path is negative or nearly zero, unless a doubt says otherwise. Forces had an SCF tolerance of 1e-6 eV an atom, which is looser than the default. Each energy had the default, and the program's search for lower electronic states.", "PBEsol": "Converged in the same way at its own lattice constant (+0.1%), with a cutoff of 420 eV. It had a search of its own, from r²SCAN+rVV10's paths.", "RPBE": "Converged in the same way at its own lattice constant (+3.2%), with a cutoff of 420 eV. It had a search of its own, from r²SCAN+rVV10's paths.", "search": "The learned potential PET-OMat-S v1.0.0, corrected to this case's 20 r²SCAN+rVV10 points, proposed the structures. From 7 unlike places it found 1 site and traced 2 paths between sites, and 3 exchanges with one surface atom, of which DFT followed the lowest if it came within about 0.6 eV of the hops. Every energy here is DFT's, but which sites a saddle joins, and the stability of each point in other directions, rest on that corrected potential.", "left_out": "The energies have no zero-point or thermal part, and no spin–orbit coupling. The cell is neutral, and the surface has no defects but those named."}, "known_errors": ["No measurement on a strained, capped, alloyed or partly covered metal was compared. Against 87 measured barriers on flat faces, mostly of metals, r²SCAN+rVV10's median error is 26% (0.08 eV), more often too high than too low, which misses our mark of 20%. Between cases that share an adatom or a substrate and differ by over 0.1 eV, it has the right order in 169 of 186 pairs, with a mean error of 47% of the mean difference. The measurements have errors too, and those of different laboratories sometimes differ severalfold. On the 67 that all three have, the median errors are 25% in r²SCAN+rVV10, 26% in PBEsol and 19% in RPBE.", "Against 26 measured adsorption energies of metal atoms, nearly all on metals, r²SCAN+rVV10's median error is 26% (0.53 eV; always guessing the measured median gives 15%), and it binds too strongly in 21. That misses our mark of 10%.", "A harder search from other starts, begun on another potential, was made for 24 random cases of this sort. It changed none of 31 barriers by over 0.03 eV, and 2 more had a value in only one of the searches. Rearranged structures are only met by chance, and it met one over 0.1 eV below the usual search's lowest in 1 of those cases. In one its lowest site was 1.6 eV (20%) higher.", "In 15 random cases on flat metals, two more layers with a finer k-mesh and more vacuum changed barriers by a mean of 0.01 eV (2% of their mean size) and at most 0.03 eV, and adsorption energies by a mean of 0.04 eV (1% or less of their mean size) and at most 0.14 eV. In 1 case the larger cell gave no barrier. In one more the two cells' lowest sites were unlike structures, 2.8 eV apart.", "In 11 random cases on flat metals, a wider cell changed barriers by a mean of 0.01 eV (3% of their mean size) and at most 0.07 eV, and adsorption energies by a mean of 0.04 eV (1% of their mean size) and at most 0.11 eV. In one more the two cells' lowest sites were unlike structures, 1.1 eV apart."], "meanings": "An adsorption energy is from the clean slab and the free atom, and is negative where the atom binds. A barrier for hopping is the highest saddle on the lowest route that was found from the adatom's lowest site to a copy of it, less that site's energy. A structure counts as rearranged, and not as a site, if an atom of the slab has left its place, or if the adatom lies over 2 Å below where it would touch the slab from above (by covalent radii). In an exchange the adatom takes a surface atom's place, and that atom becomes the adatom. Its barrier also counts from the lowest site.", "doubts": ["Some of these results are doubtful; see the notes after them."], "energies_eV": {"barrier for hopping, in the easiest direction": {"r²SCAN+rVV10": 0.128, "PBEsol": 0.152, "RPBE": 0.13}, "barrier for hopping, in any other direction": {"r²SCAN+rVV10": 1.088, "PBEsol": 1.254, "RPBE": 0.998}, "barrier for exchange with a surface atom": {"r²SCAN+rVV10": 0.255, "PBEsol": 0.257, "RPBE": 0.198}, "adsorption energy": {"r²SCAN+rVV10": -3.149, "PBEsol": -3.427, "RPBE": -2.48}}, "agreement_between_methods": ["The barrier for hopping spans 0.024 eV among these 3 methods, or 18% of their mean size.", "The adsorption energy spans 0.947 eV among these 3 methods, or 31% of their mean size.", "Of the easiest hop and exchange, the easiest hop is lower in r²SCAN+rVV10, PBEsol and RPBE.", "They agree on the sign of each energy that more than one of them gives."], "rates_per_second": {"about": "At 25, 100, 250 and 400 °C, for crossing one copy of that saddle from the site that its barrier counts from, by transition-state theory with no tunnelling or recrossing. Every method takes r²SCAN+rVV10's prefactors, which treat the adatom alone, on a held slab, as a quantum harmonic oscillator. The prefactors haven't been checked against measurements, and an error of 0.1 eV in a barrier changes a rate 49-fold at 25 °C and 5.6-fold at 400 °C.", "hopping, in the easiest direction": {"prefactor": "1.9e12, 1.9e12, 1.9e12, 1.9e12 (from vibrations of 2.2, 4.3 and 5.2 THz at the site, and 5.1 and 5.4 THz across the saddle)", "note": "The barrier is under 3 kT from 250 °C in r²SCAN+rVV10 and RPBE, and from 400 °C in PBEsol. The motion is then no longer by separate hops, and the rate is only a scale.", "r²SCAN+rVV10": "1.3e10, 3.5e10, 1.1e11, 2.0e11", "PBEsol": "5.0e9, 1.6e10, 6.4e10, 1.4e11", "RPBE": "1.2e10, 3.3e10, 1.0e11, 2.0e11", "fastest_over_slowest": "2.5, 2.1, 1.7, 1.5"}, "hopping, in any other direction": {"prefactor": "3.5e12, 3.5e12, 3.5e12, 3.5e12 (from vibrations of 2.2, 4.3 and 5.2 THz at the site, and 2.9 and 5.0 THz across the saddle)", "r²SCAN+rVV10": "1.4e-6, 7.1e-3, 1.1e2, 2.5e4", "PBEsol": "2.2e-9, 4.1e-5, 2.9e0, 1.4e3", "RPBE": "4.8e-5, 1.2e-1, 8.5e2, 1.2e5", "fastest_over_slowest": "2.1e4, 2.9e3, 2.9e2, 83"}, "exchange with a surface atom": {"prefactor": "1.9e12, 1.9e12, 1.9e12, 1.9e12 (assumed to be that for hopping in the easiest direction, so these rates may be tenfold off or more)", "r²SCAN+rVV10": "9.1e7, 6.7e8, 6.5e9, 2.3e10", "PBEsol": "8.4e7, 6.3e8, 6.2e9, 2.2e10", "RPBE": "8.3e8, 3.9e9, 2.3e10, 6.1e10", "fastest_over_slowest": "9.9, 6.3, 3.7, 2.8"}}, "routes_in_r²SCAN+rVV10": {"barrier for hopping, in the easiest direction": "The route runs along the close-packed rows. On the corrected potential the route has 1 move, of 2.6 Å, and advances by (2.6, 0.0) Å.", "barrier for hopping, in any other direction": "The route runs across the close-packed rows. On the corrected potential the route has 1 move, of 3.6 Å, and advances by (0.0, -3.6) Å.", "barrier for exchange with a surface atom": "On the corrected potential the Cu atom that is pushed out ends 4.6 Å from where the adatom was, across the close-packed rows."}, "sites_and_saddles_in_r²SCAN+rVV10": {"lowest site": {"place": "a hollow of the trough", "nearest_neighbours_A": "1 Cu at 2.46, 1 Cu at 2.54, 1 Cu at 2.55, 2 Cu at 2.60", "height_over_the_clean_slab's_outermost_atom_A": 1.27, "most_displaced_atom_of_the_slab": "Cu, by 0.08 Å", "adatom's_Bader_charge_e": 0.59, "adatom's_Hirshfeld_moment_muB": 4.67, "cell's_moment_muB": 4.86, "change_in_the_work_function_eV": -0.3, "atoms_around_the_adatom_A": "Mn 0.00 0.00 0.00; Cu 0.09 0.00 -2.46; Cu -1.18 -1.87 -1.26; Cu -1.18 1.87 -1.26; Cu 1.35 1.84 -1.25; Cu 1.35 -1.84 -1.25; Cu -2.45 0.00 -2.33; Cu 2.64 0.00 -2.35"}, "saddle of the hop in the easiest direction": {"energy_over_the_lowest_site_eV": 0.128, "place": "a long bridge, in the trough", "nearest_neighbours_A": "2 Cu at 2.39, 2 Cu at 2.62", "height_over_the_clean_slab's_outermost_atom_A": 1.23, "most_displaced_atom_of_the_slab": "Cu, by 0.22 Å", "adatom's_Bader_charge_e": 0.61, "adatom's_Hirshfeld_moment_muB": 4.66, "cell's_moment_muB": 4.83, "change_in_the_work_function_eV": -0.32, "adatom's_rough_share_of_the_motion_along_the_path": 0.9, "atoms_around_the_adatom_A": "Mn 0.00 0.00 0.00; Cu 0.00 -2.03 -1.26; Cu 0.00 2.03 -1.26; Cu -1.26 0.00 -2.30; Cu 1.26 0.00 -2.30; Cu -2.51 1.81 -1.20; Cu 2.51 -1.81 -1.20; Cu -2.51 -1.81 -1.20; Cu 2.51 1.81 -1.20; Cu 0.00 1.82 -3.66; Cu 0.00 -1.82 -3.66"}, "saddle of the hop in another direction": {"energy_over_the_lowest_site_eV": 1.088, "place": "a short bridge, on a row", "nearest_neighbours_A": "2 Cu at 2.42", "height_over_the_clean_slab's_outermost_atom_A": 2.0, "most_displaced_atom_of_the_slab": "Cu, by 0.06 Å", "adatom's_Bader_charge_e": 0.49, "adatom's_Hirshfeld_moment_muB": 5.14, "cell's_moment_muB": 5.51, "change_in_the_work_function_eV": -0.43, "adatom's_rough_share_of_the_motion_along_the_path": 0.96, "atoms_around_the_adatom_A": "Mn 0.00 0.00 0.00; Cu -1.33 0.00 -2.02; Cu 1.33 0.00 -2.02; Cu 0.00 1.80 -3.09; Cu 0.00 -1.81 -3.09; Cu -3.83 0.00 -1.99; Cu 3.84 0.00 -1.99; Cu -1.28 -3.61 -2.00; Cu -1.28 3.61 -2.00; Cu 1.28 3.61 -2.00; Cu 1.28 -3.61 -2.00"}, "saddle of the exchange": {"energy_over_the_lowest_site_eV": 0.255, "nearest_neighbours_A": "1 Cu at 2.45, 1 Cu at 2.46, 1 Cu at 2.48, 1 Cu at 2.69, 1 Cu at 2.71, 1 Cu at 2.72", "height_over_the_clean_slab's_outermost_atom_A": 0.71, "most_displaced_atom_of_the_slab": "Cu, by 1.66 Å, with its neighbours 1 Cu at 2.32, 1 Cu at 2.42, 1 Mn at 2.45, 1 Cu at 2.47, 1 Cu at 2.62 Å", "adatom's_Bader_charge_e": 0.64, "adatom's_Hirshfeld_moment_muB": 4.51, "cell's_moment_muB": 4.78, "change_in_the_work_function_eV": -0.15, "adatom's_rough_share_of_the_motion_along_the_path": 0.25, "atoms_around_the_adatom_A": "Mn 0.00 0.00 0.00; Cu 0.33 -2.42 0.09; Cu -1.30 0.85 -1.91; Cu 1.36 0.85 -1.89; Cu 0.03 2.59 -0.72; Cu -2.43 -0.99 -0.69; Cu 2.42 -1.05 -0.67; Cu 0.04 -0.99 -3.04; Cu -1.22 -2.82 -1.80; Cu -2.52 2.59 -0.70; Cu 1.35 -2.87 -1.94; Cu 2.59 2.60 -0.70; Cu 0.04 2.63 -3.15; Cu -2.51 -1.01 -3.11; Cu 2.60 -1.01 -3.11"}, "end of the exchange": {"nearest_neighbours_A": "1 Cu at 2.58, 2 Cu at 2.60, 1 Cu at 2.61, 2 Cu at 2.62, 1 Cu at 2.63, 1 Cu at 2.67", "height_over_the_clean_slab's_outermost_atom_A": 0.25, "most_displaced_atom_of_the_slab": "Cu, by 2.67 Å, with its neighbours 1 Cu at 2.32, 1 Cu at 2.39, 1 Cu at 2.42, 1 Cu at 2.53, 1 Mn at 2.60 Å", "place": "in the place of the atom that it pushed out", "adatom's_Bader_charge_e": 0.7, "adatom's_Hirshfeld_moment_muB": 4.41, "cell's_moment_muB": 4.69, "change_in_the_work_function_eV": -0.14, "atoms_around_the_adatom_A": "Mn 0.00 0.00 0.00; Cu -1.29 1.77 -1.36; Cu 1.29 1.79 -1.37; Cu 1.57 -1.88 0.87; Cu 2.60 0.02 -0.22; Cu -1.29 -1.83 -1.35; Cu 0.00 -0.02 -2.62; Cu -2.61 -0.03 -0.26; Cu 1.29 -1.84 -1.44; Cu 0.00 3.55 -0.25; Cu 0.05 -3.60 -0.20; Cu -2.56 -0.03 -2.66; Cu 2.56 -0.02 -2.66"}}, "in_the_other_searches": {"PBEsol": {"lowest site": {"place": "a hollow of the trough", "nearest_neighbours_A": "1 Cu at 2.41, 4 Cu at 2.53", "size_of_the_adatom's_moment_muB": 4.34}, "saddle of the easiest hop": {"place": "a long bridge, in the trough", "nearest_neighbours_A": "2 Cu at 2.36, 2 Cu at 2.57", "size_of_the_adatom's_moment_muB": 4.36}}, "RPBE": {"lowest site": {"place": "a hollow of the trough", "nearest_neighbours_A": "1 Cu at 2.49, 2 Cu at 2.59, 2 Cu at 2.63", "size_of_the_adatom's_moment_muB": 4.48}, "saddle of the easiest hop": {"place": "a long bridge, in the trough", "nearest_neighbours_A": "2 Cu at 2.43, 2 Cu at 2.65", "size_of_the_adatom's_moment_muB": 4.49}}}, "clean_surface": {"work_function_eV": {"r²SCAN+rVV10": 4.48, "PBEsol": 4.52, "RPBE": 4.22}, "top_layer's_d_band_centre_from_the_Fermi_level_eV": {"r²SCAN+rVV10": {"Cu": -2.39}}}, "free_atom": {"moment_muB": {"r²SCAN+rVV10": 5.0, "PBEsol": 5.0, "RPBE": 5.0}}, "notes_on_the_results": {"doubts": ["The search met a structure in which the atom has gone beneath the surface, or displaced or reacted with its atoms, and which is 0.23 eV lower in PBEsol. So any barriers are those of a metastable adatom, and the barrier to that structure, which wasn't calculated, may be lower."]}, "run_times": ["r²SCAN+rVV10 relaxation of a bulk metal in the DFT code (1 atoms): 8 s on 8 vCPUs (AMD EPYC).", "r²SCAN+rVV10 relaxation of a clean slab (84 atoms): 419 s on 16 vCPUs (AMD EPYC).", "search for sites and paths on the learned potential PET-OMat-S v1.0.0 (85 atoms): 139 s on 8 vCPUs (AMD EPYC).", "r²SCAN+rVV10 single points that steer the search in the DFT code, 5 runs (85 atoms): 13 to 32 s each on one H100.", "search for sites and paths on the learned potential PET-OMat-S v1.0.0, corrected to the DFT points so far, 10 runs (85 atoms): 108 to 248 s each on 8 vCPUs (AMD EPYC, Intel Xeon).", "r²SCAN+rVV10 points that settle a minimum, and its search for lower states, in the DFT code, 2 runs (85 atoms): 34 to 39 s each on one H100.", "r²SCAN+rVV10 points that settle a saddle, and its search for lower states, in the DFT code, 4 runs (85 atoms): 44 to 61 s each on one H100.", "r²SCAN+rVV10 single point of a clean slab, with the search for lower states, in the DFT code (84 atoms): 41 s on one H100.", "r²SCAN+rVV10 states of a free atom in the DFT code (1 atoms): 39 s on 8 vCPUs (AMD EPYC).", "r²SCAN+rVV10 single points for the adatom's vibrations in the DFT code, 3 runs (85 atoms): 46 to 53 s each on one H100.", "PBEsol relaxation of a bulk metal in the DFT code (1 atoms): 7 s on 8 vCPUs (AMD EPYC).", "PBEsol relaxation of a clean slab, 2 runs (84 atoms): 74 to 905 s each on 16 vCPUs (Intel Xeon).", "PBEsol single point of a clean slab, with the search for lower states, in the DFT code (84 atoms): 479 s on 16 vCPUs (AMD EPYC).", "PBEsol states of a free atom in the DFT code (1 atoms): 10 s on 8 vCPUs (AMD EPYC).", "PBEsol points that settle a minimum, and its search for lower states, in the DFT code, 2 runs (85 atoms): 29 to 58 s each on one H100.", "PBEsol points that settle a saddle, and its search for lower states, in the DFT code, 4 runs (85 atoms): 40 to 96 s each on one H100.", "PBEsol single points that steer the search in the DFT code (85 atoms): 22 s on one H100.", "RPBE relaxation of a bulk metal in the DFT code (1 atoms): 6 s on 8 vCPUs (AMD EPYC).", "RPBE relaxation of a clean slab, 2 runs (84 atoms): 24 to 613 s each on 16 vCPUs (Intel Xeon).", "RPBE single point of a clean slab, with the search for lower states, in the DFT code (84 atoms): 561 s on 16 vCPUs (Intel Xeon).", "RPBE states of a free atom in the DFT code (1 atoms): 13 s on 8 vCPUs (AMD EPYC).", "RPBE points that settle a minimum, and its search for lower states, in the DFT code, 2 runs (85 atoms): 27 to 49 s each on one H100.", "RPBE points that settle a saddle, and its search for lower states, in the DFT code, 4 runs (85 atoms): 34 to 75 s each on one H100.", "RPBE single points that steer the search in the DFT code, 2 runs (85 atoms): 13 to 16 s each on one H100."]}